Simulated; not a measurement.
{"formula": "Zr3RhZn2", "space_group": "P4/mmm", "property": "Bader charges", "method": {"name": "r²SCAN, with Bader's analysis of the density", "program": "our DFT code", "known_error": "In our tests on over 100 crystals, our DFT code's and VASP's mean charges of an element differed by 0.01 e in the median, and by about 0.3 e at most, in perchlorates, where our DFT code's match a calculation with all the electrons."}, "notes": ["Sites are numbered by element in the order of the structure's list, and are given only where an element's atoms differ by 0.05 e or more.", "A Bader charge is not an oxidation state: in a salt it's usually smaller, and in an alloy it also counts how the atoms share the space.", "Our own script averages the atoms' charges, and gives any maximum of the density on a bond between two like atoms of a non-metal or metalloid to those atoms.", "Electrons between the atoms, as in an electride, count as an atom's unless the density has a maximum there."], "values": {"mean_charges_e": {"Zr": 1.27, "Rh": -1.7, "Zn": -1.06}, "charges_of_unlike_sites_e": {"Zr1": 1.1, "Zr2": 1.36}, "mean_basin_volumes_Å3": {"Zr": 15.6, "Rh": 22.6, "Zn": 19.5}}, "structure": {"cell": {"a": 3.351, "c": 9.664}, "sites": [["Zr", "1a", 0, 0, 0], ["Zr", "2g", 0, 0, 0.3378], ["Rh", "1d", 0.5, 0.5, 0.5], ["Zn", "2h", 0.5, 0.5, 0.1691]], "relaxed_in": "r²SCAN", "starting_structure": "a calculated one from the Alexandria database"}, "ground_state": {"method": "r²SCAN", "program": "our DFT code", "energy_above_hull_meV_per_atom": 29, "magnetic_order": "none"}, "run_times": {"this_property": ["Our DFT code, r²SCAN single point with Bader charges (6 atoms, 864 k-points): 16 s on 4 vCPUs (AMD EPYC)."]}}